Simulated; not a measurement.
{"subject": "Diffusion of one V adatom on Rh(110)", "series": ["Adatoms on Rh(110), in which the adatom changes", "V adatoms on metals' fcc (110) faces, in which the substrate's metal changes"], "substrate": "The cell has Rh₈₄ and one adatom, in 10.69 × 11.34 Å at 90°, and is 23.5 Å high. It was cut from the fcc crystal (a = 3.780 Å in PBEsol), with close-packed rows along x, and its lowest 36 atoms are held. The clean slab was relaxed in each semilocal method, also from one random shake, which found nothing lower by over 0.02 eV. No other reconstruction was tried, whatever the real face does.", "method": {"PBEsol": "Plane-wave PAW in the DFT code, with a cutoff of 420 eV (the middle of a smooth one), 3 × 3 k-points centred on Γ, Gaussian smearing of 0.15 eV extrapolated to zero, and a dipole correction. Spin is collinear, with a free moment. Each site and saddle is converged to 0.03 eV/Å on DFT's own forces, and each saddle's DFT curvature along its path is negative or nearly zero, unless a doubt says otherwise. Forces had an SCF tolerance of 1e-6 eV an atom, which is looser than the default. Each energy had the default, and the program's search for lower electronic states. In a magnetic slab that search keeps the order of the slab's moments.", "r²SCAN+rVV10": "Converged in the same way at its own lattice constant (+0.2%), with a cutoff of 450 eV. PBEsol's points didn't give its barriers, so it had a search of its own, from those paths.", "RPBE": "Converged in the same way at its own lattice constant (+1.9%), with a cutoff of 420 eV. Its points began at PBEsol's, and it had no search of its own for other sites or paths.", "search": "The learned potential PET-OMat-S v1.0.0 and then PET-OMAD-S v1.0.0, corrected to this case's 24 PBEsol points, proposed the structures. From 7 unlike places it found 2 sites and traced 4 paths between sites, and 2 exchanges with one surface atom, of which DFT followed the lowest if it came within about 0.6 eV of the hops. Every energy here is DFT's, but which sites a saddle joins, and the stability of each point in other directions, rest on that corrected potential.", "left_out": "The energies have no zero-point or thermal part, and no spin–orbit coupling. The cell is neutral, and the surface has no defects but those named."}, "known_errors": ["Against 87 measured barriers on flat faces, mostly of metals, r²SCAN+rVV10's median error is 26% (0.08 eV), more often too high than too low, which misses our mark of 20%. Between cases that share an adatom or a substrate and differ by over 0.1 eV, it has the right order in 169 of 186 pairs, with a mean error of 47% of the mean difference. The measurements have errors too, and those of different laboratories sometimes differ severalfold. On the 67 that all three have, the median errors are 25% in r²SCAN+rVV10, 26% in PBEsol and 19% in RPBE.", "Against 26 measured adsorption energies of metal atoms, nearly all on metals, r²SCAN+rVV10's median error is 26% (0.53 eV; always guessing the measured median gives 15%), and it binds too strongly in 21. That misses our mark of 10%.", "A harder search from other starts, begun on another potential, was made for 24 random cases of this sort. It changed none of 31 barriers by over 0.03 eV, and 2 more had a value in only one of the searches. Rearranged structures are only met by chance, and it met one over 0.1 eV below the usual search's lowest in 1 of those cases. In one its lowest site was 1.6 eV (20%) higher.", "In 15 random cases on flat metals, two more layers with a finer k-mesh and more vacuum changed barriers by a mean of 0.01 eV (2% of their mean size) and at most 0.03 eV, and adsorption energies by a mean of 0.04 eV (1% or less of their mean size) and at most 0.14 eV. In 1 case the larger cell gave no barrier. In one more the two cells' lowest sites were unlike structures, 2.8 eV apart.", "In 11 random cases on flat metals, a wider cell changed barriers by a mean of 0.01 eV (3% of their mean size) and at most 0.07 eV, and adsorption energies by a mean of 0.04 eV (1% of their mean size) and at most 0.11 eV. In one more the two cells' lowest sites were unlike structures, 1.1 eV apart."], "meanings": "An adsorption energy is from the clean slab and the free atom, and is negative where the atom binds. A barrier for hopping is the highest saddle on the lowest route that was found from the adatom's lowest site to a copy of it, less that site's energy. A structure counts as rearranged, and not as a site, if an atom of the slab has left its place, or if the adatom lies over 2 Å below where it would touch the slab from above (by covalent radii). In an exchange the adatom takes a surface atom's place, and that atom becomes the adatom. Its barrier also counts from the lowest site.", "doubts": ["Some of these results are doubtful; see the notes after them."], "energies_eV": {"barrier for hopping, in the easiest direction": {"PBEsol": 0.145, "r²SCAN+rVV10": 0.11, "RPBE": 0.118}, "barrier for hopping, in any other direction": {"PBEsol": 1.39, "r²SCAN+rVV10": 1.219, "RPBE": 1.199}, "barrier for exchange with a surface atom": {"PBEsol": 0.308, "r²SCAN+rVV10": 0.19, "RPBE": 0.152}, "adsorption energy": {"PBEsol": -6.334, "r²SCAN+rVV10": -5.306, "RPBE": -5.119}, "adsorption energy in the rearranged structure": {"PBEsol": -6.811}}, "agreement_between_methods": ["The barrier for hopping spans 0.035 eV among these 3 methods, or 28% of their mean size.", "The adsorption energy spans 1.215 eV among these 3 methods, or 22% of their mean size.", "Of the easiest hop and exchange, the easiest hop is lower in PBEsol, r²SCAN+rVV10 and RPBE.", "They agree on the sign of each energy that more than one of them gives."], "rates_per_second": {"about": "At 25, 100, 250 and 400 °C, for crossing one copy of that saddle from the site that its barrier counts from, by transition-state theory with no tunnelling or recrossing. Every method takes PBEsol's prefactors, which treat the adatom alone, on a held slab, as a quantum harmonic oscillator. The prefactors haven't been checked against measurements, and an error of 0.1 eV in a barrier changes a rate 49-fold at 25 °C and 5.6-fold at 400 °C.", "hopping, in the easiest direction": {"prefactor": "1.5e12, 1.5e12, 1.5e12, 1.5e12 (from vibrations of 2.0, 3.7 and 8.1 THz at the site, and 6.0 and 6.7 THz across the saddle)", "note": "The barrier is under 3 kT from 250 °C in r²SCAN+rVV10 and RPBE, and from 400 °C in PBEsol. The motion is then no longer by separate hops, and the rate is only a scale.", "PBEsol": "5.3e9, 1.7e10, 6.0e10, 1.2e11", "r²SCAN+rVV10": "2.1e10, 4.9e10, 1.3e11, 2.3e11", "RPBE": "1.5e10, 3.8e10, 1.1e11, 2.0e11", "fastest_over_slowest": "3.9, 3, 2.2, 1.8"}, "hopping, in any other direction": {"prefactor": "1.3e12, 1.3e12, 1.3e12, 1.3e12 (from vibrations of 2.0, 3.7 and 8.1 THz at the site, and 6.5 and 7.4 THz across the saddle)", "PBEsol": "4.0e-12, 2.1e-7, 5.1e-2, 5.0e1", "r²SCAN+rVV10": "3.1e-9, 4.3e-5, 2.3e0, 9.5e2", "RPBE": "6.8e-9, 8.1e-5, 3.6e0, 1.3e3", "fastest_over_slowest": "1.7e3, 3.8e2, 69, 27"}, "exchange with a surface atom": {"prefactor": "1.5e12, 1.5e12, 1.5e12, 1.5e12 (assumed to be that for hopping in the easiest direction, so these rates may be tenfold off or more)", "note": "The barrier is under 3 kT from 400 °C in RPBE. The motion is then no longer by separate hops, and the rate is only a scale.", "PBEsol": "9.3e6, 1.0e8, 1.6e9, 7.4e9", "r²SCAN+rVV10": "9.2e8, 4.1e9, 2.2e10, 5.7e10", "RPBE": "4.0e9, 1.3e10, 5.1e10, 1.1e11", "fastest_over_slowest": "4.3e2, 1.3e2, 32, 15"}}, "routes_in_PBEsol": {"barrier for hopping, in the easiest direction": "The route runs along the close-packed rows. On the corrected potential the route has 2 moves, of 1.5 and 1.3 Å, and advances by (-2.7, 0.0) Å.", "barrier for hopping, in any other direction": "The route runs across the close-packed rows. On the corrected potential the route has 1 move, of 3.8 Å, and advances by (0.0, -3.8) Å.", "barrier for exchange with a surface atom": "On the corrected potential the Rh atom that is pushed out ends 4.3 Å from where the adatom was, across the close-packed rows."}, "sites_and_saddles_in_PBEsol": {"lowest site": {"place": "a hollow of the trough", "nearest_neighbours_A": "1 Rh at 2.33, 4 Rh at 2.44", "height_over_the_clean_slab's_outermost_atom_A": 1.05, "most_displaced_atom_of_the_slab": "Rh, by 0.13 Å", "adatom's_Bader_charge_e": 0.96, "adatom's_Hirshfeld_moment_muB": 0.0, "change_in_the_work_function_eV": -0.2, "atoms_around_the_adatom_A": "V 0.00 0.00 0.00; Rh 0.01 0.00 -2.33; Rh -1.33 -1.80 -0.97; Rh -1.33 1.80 -0.97; Rh 1.34 -1.80 -0.97; Rh 1.34 1.80 -0.97; Rh -2.69 0.00 -2.26; Rh 2.70 0.00 -2.26"}, "saddle of the hop in the easiest direction": {"energy_over_the_lowest_site_eV": 0.145, "place": "0.6 Å from a long bridge, in the trough", "nearest_neighbours_A": "2 Rh at 2.22, 1 Rh at 2.32", "height_over_the_clean_slab's_outermost_atom_A": 0.91, "most_displaced_atom_of_the_slab": "Rh, by 0.14 Å", "adatom's_Bader_charge_e": 0.97, "adatom's_Hirshfeld_moment_muB": 0.0, "change_in_the_work_function_eV": -0.22, "adatom's_rough_share_of_the_motion_along_the_path": 0.66, "atoms_around_the_adatom_A": "V 0.00 0.00 0.00; Rh -0.60 1.98 -0.81; Rh -0.60 -1.98 -0.81; Rh 0.82 0.00 -2.16; Rh -1.92 0.00 -2.07; Rh 2.10 1.86 -0.87; Rh 2.10 -1.86 -0.87; Rh -3.28 1.91 -0.89; Rh -3.28 -1.91 -0.89; Rh -0.59 1.90 -3.49; Rh -0.59 -1.90 -3.49; Rh 3.45 0.00 -2.09"}, "saddle of the hop in another direction": {"energy_over_the_lowest_site_eV": 1.39, "place": "a short bridge, on a row", "nearest_neighbours_A": "2 Rh at 2.10", "height_over_the_clean_slab's_outermost_atom_A": 1.57, "most_displaced_atom_of_the_slab": "Rh, by 0.13 Å", "adatom's_Bader_charge_e": 0.81, "adatom's_Hirshfeld_moment_muB": 0.61, "cell's_moment_muB": 0.41, "change_in_the_work_function_eV": -0.6, "adatom's_rough_share_of_the_motion_along_the_path": 0.96, "atoms_around_the_adatom_A": "V 0.00 0.00 0.00; Rh -1.45 0.00 -1.51; Rh 1.45 0.00 -1.51; Rh 0.00 1.87 -2.74; Rh 0.00 -1.87 -2.74; Rh -2.69 -1.90 -2.76; Rh -2.69 1.90 -2.76; Rh 2.69 1.90 -2.76; Rh 2.69 -1.90 -2.76; Rh -1.33 3.78 -1.55; Rh 1.33 3.78 -1.55; Rh -1.33 -3.78 -1.55; Rh 1.33 -3.78 -1.55; Rh 4.04 0.00 -1.56; Rh -4.04 0.00 -1.56"}, "saddle of the exchange": {"energy_over_the_lowest_site_eV": 0.308, "nearest_neighbours_A": "1 Rh at 2.12, 1 Rh at 2.31, 1 Rh at 2.32", "height_over_the_clean_slab's_outermost_atom_A": 0.38, "most_displaced_atom_of_the_slab": "Rh, by 1.38 Å, with its neighbours 1 V at 2.12 Å", "adatom's_Bader_charge_e": 1.05, "adatom's_Hirshfeld_moment_muB": 0.0, "change_in_the_work_function_eV": -0.08, "adatom's_rough_share_of_the_motion_along_the_path": 0.62, "atoms_around_the_adatom_A": "V 0.00 0.00 0.00; Rh -0.08 -2.08 0.43; Rh 1.35 0.91 -1.63; Rh -1.41 0.89 -1.61; Rh -0.03 2.77 -0.36; Rh 2.60 -0.98 -0.35; Rh -2.69 -1.00 -0.35; Rh -0.03 -0.98 -2.92; Rh 1.31 -2.86 -1.62; Rh -1.39 -2.87 -1.63; Rh 2.64 2.80 -0.37; Rh -2.70 2.80 -0.37; Rh 2.65 -0.98 -2.95; Rh -0.03 2.82 -2.95; Rh -2.71 -0.97 -2.95"}, "end of the exchange": {"nearest_neighbours_A": "1 Rh at 2.25, 1 Rh at 2.46, 1 Rh at 2.52, 1 Rh at 2.55, 3 Rh at 2.61", "height_over_the_clean_slab's_outermost_atom_A": -0.04, "most_displaced_atom_of_the_slab": "Rh, by 2.28 Å, with its neighbours 1 V at 2.25, 1 Rh at 2.54 Å", "place": "in the place of the atom that it pushed out", "adatom's_Bader_charge_e": 1.11, "adatom's_Hirshfeld_moment_muB": 0.0, "change_in_the_work_function_eV": -0.11, "atoms_around_the_adatom_A": "V 0.00 0.00 0.00; Rh 1.04 -1.53 1.28; Rh -1.28 -1.75 -1.15; Rh 0.04 0.12 -2.52; Rh 1.38 -1.77 -1.23; Rh -1.28 1.97 -1.13; Rh -2.61 0.10 0.05; Rh 1.36 1.94 -1.10; Rh 2.76 0.07 0.07; Rh 0.04 -3.64 0.07; Rh -2.64 0.11 -2.53; Rh 2.72 0.11 -2.54; Rh 0.04 3.89 0.04"}, "other site 1": {"energy_over_the_lowest_site_eV": 0.074, "place": "a long bridge, in the trough", "nearest_neighbours_A": "2 Rh at 2.21, 1 Rh at 2.37, 1 Rh at 2.38", "height_over_the_clean_slab's_outermost_atom_A": 0.77, "most_displaced_atom_of_the_slab": "Rh, by 0.26 Å", "adatom's_Bader_charge_e": 0.96, "adatom's_Hirshfeld_moment_muB": 0.0, "change_in_the_work_function_eV": -0.17, "atoms_around_the_adatom_A": "V 0.00 0.00 0.00; Rh 0.01 2.12 -0.64; Rh 0.00 -2.12 -0.64; Rh -1.36 0.00 -1.95; Rh 1.37 0.00 -1.95; Rh -2.68 1.91 -0.74; Rh -2.68 -1.91 -0.74; Rh 2.69 -1.91 -0.74; Rh 2.69 1.91 -0.74; Rh 0.00 1.90 -3.34; Rh 0.00 -1.90 -3.34"}}, "in_the_other_searches": {"r²SCAN+rVV10": {"lowest site": {"place": "a hollow of the trough", "nearest_neighbours_A": "1 Rh at 2.39, 4 Rh at 2.48", "size_of_the_adatom's_moment_muB": 1.64}, "saddle of the easiest hop": {"place": "0.5 Å from a long bridge, in the trough", "nearest_neighbours_A": "2 Rh at 2.23, 1 Rh at 2.37", "size_of_the_adatom's_moment_muB": 1.19}}}, "clean_surface": {"work_function_eV": {"PBEsol": 4.78, "r²SCAN+rVV10": 4.71, "RPBE": 4.5}, "top_layer's_d_band_centre_from_the_Fermi_level_eV": {"PBEsol": {"Rh": -1.75}}, "largest_Hirshfeld_moment_of_an_atom_muB": {"PBEsol": 0.0, "r²SCAN+rVV10": 0.97, "RPBE": 0.0}}, "free_atom": {"moment_muB": {"PBEsol": 5.0, "r²SCAN+rVV10": 5.0, "RPBE": 5.0}, "has_fractional_occupations_in": ["PBEsol"], "note": "Each is that method's lowest state, while the real atom has 3 unpaired electrons (by ASE's table)."}, "notes_on_the_results": {"doubts": ["The search met a structure in which the atom has gone beneath the surface, or displaced or reacted with its atoms, and which is 0.48 eV lower in PBEsol and 0.56 eV lower in r²SCAN+rVV10. So any barriers are those of a metastable adatom. In PBEsol that structure is the exchange's end.", "The separate search in r²SCAN+rVV10 gave a lower barrier for exchange with a surface atom. Its saddle isn't quite PBEsol's, so the difference may be a missed path's, and not the functional's.", "The methods give the adatom unlike spins at its lowest site, with 0.0 μB in PBEsol, 1.6 μB in r²SCAN+rVV10 and 0.0 μB in RPBE.", "The clean slab is magnetic in r²SCAN+rVV10 (up to 0.97 μB on an atom), but not in PBEsol and RPBE. That magnetism may be an error of the functional, which its values then carry."]}, "run_times": ["r²SCAN+rVV10 relaxation of a bulk metal in the DFT code (1 atoms): 9 s on 8 vCPUs (AMD EPYC).", "r²SCAN+rVV10 relaxation of a clean slab (84 atoms): 2,043 s on 16 vCPUs (AMD EPYC).", "PBEsol relaxation of a bulk metal in the DFT code (1 atoms): 8 s on 8 vCPUs (AMD EPYC).", "PBEsol relaxation of a clean slab, 2 runs (84 atoms): 88 to 456 s each on 16 vCPUs (AMD EPYC).", "search for sites and paths on the learned potential PET-OMat-S v1.0.0 (85 atoms): 167 s on 8 vCPUs (AMD EPYC).", "PBEsol single points that steer the search in the DFT code, 5 runs (85 atoms): 13 to 22 s each on one H100.", "search for sites and paths on the learned potential PET-OMAD-S v1.0.0, corrected to the DFT points so far, 6 runs (85 atoms): 194 to 393 s each on 8 vCPUs (AMD EPYC, Intel Xeon).", "PBEsol points that settle a minimum, and its search for lower states, in the DFT code, 3 runs (85 atoms): 40 to 50 s each on one H100.", "PBEsol points that settle a saddle, and its search for lower states, in the DFT code, 3 runs (85 atoms): 49 to 90 s each on one H100.", "PBEsol single point of a clean slab, with the search for lower states, in the DFT code (84 atoms): 378 s on 16 vCPUs (AMD EPYC).", "PBEsol states of a free atom in the DFT code (1 atoms): 22 s on 8 vCPUs (AMD EPYC).", "PBEsol single points for the adatom's vibrations in the DFT code, 3 runs (85 atoms): 29 to 52 s each on one H100.", "r²SCAN+rVV10 single point of a clean slab, with the search for lower states, in the DFT code (84 atoms): 506 s on 16 vCPUs (AMD EPYC).", "r²SCAN+rVV10 states of a free atom in the DFT code (1 atoms): 68 s on 8 vCPUs (AMD EPYC).", "r²SCAN+rVV10 points that settle a minimum, and its search for lower states, in the DFT code, 3 runs (85 atoms): 57 to 91 s each on one H100.", "r²SCAN+rVV10 points that settle a saddle, and its search for lower states, in the DFT code, 3 runs (85 atoms): 88 to 140 s each on one H100.", "r²SCAN+rVV10 single points that steer the search in the DFT code (85 atoms): 31 s on one H100.", "RPBE relaxation of a bulk metal in the DFT code (1 atoms): 8 s on 8 vCPUs (AMD EPYC).", "RPBE relaxation of a clean slab, 2 runs (84 atoms): 84 to 387 s each on 16 vCPUs (AMD EPYC).", "RPBE single point of a clean slab, with the search for lower states, in the DFT code (84 atoms): 395 s on 16 vCPUs (AMD EPYC).", "RPBE states of a free atom in the DFT code (1 atoms): 31 s on 8 vCPUs (AMD EPYC).", "RPBE points that settle a minimum, and its search for lower states, in the DFT code, 2 runs (85 atoms): 45 to 59 s each on one H100.", "RPBE points that settle a saddle, and its search for lower states, in the DFT code, 3 runs (85 atoms): 46 to 62 s each on one H100."]}